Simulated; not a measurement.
{"formula": "MgZrPd2Ag2In2", "space_group": "P-4m2", "property": "relaxed structure and formation energy", "method": {"name": "r²SCAN", "program": "dft", "known_error": "On alloys and other crystals with few anions or none in our tests, it missed measured formation enthalpies by 0.05 eV per atom and volumes by 1.5% on average. Its competing phases and elements may have used any of our builds. Put on one zero, their energies agreed within 0.13 meV per atom in nine of ten, but about one magnetic run in fifty ended in another state."}, "notes": ["A learned potential took the relaxation's first steps, and DFT finished it. No distortion of lower symmetry was looked for, except any that an order of spins or orbitals brings, so the crystal may be unstable against one.", "The hull is built from a list of measured and predicted phases of these elements, in the same method. Most of those were relaxed by a learned potential and then loosely by DFT, which in a few left the potential's cell as it was.", "In our tests the cohesive energies of 22 transition metals missed by 0.4 eV per atom on average, and a compound carries its elements' errors in proportion.", "The states at the Fermi level are averaged over about 0.1 eV.", "A label such as In1 counts that element's sites, in the structure's order.", "Our list of phases has no other structure of this formula, so none was compared."], "values": {"formation_energy_eV_per_atom": -0.438, "energy_above_hull_meV_per_atom": 44, "cohesive_energy_eV_per_atom": 3.7, "band_gap_eV": 0.0, "states_at_fermi_level_per_eV_per_atom": 0.33, "unenhanced_sommerfeld_coefficient_mJ_per_K2_per_mol_of_atoms": 0.77, "density_g_per_cm3": 8.83, "volume_Å3_per_atom": 18.18, "magnetic_order": "none", "dimensions_of_bonding": 3, "is_polar": false, "nearest_neighbours_Å": {"Ag–In": 2.82, "Mg–Ag": 2.82, "Pd–In": 2.82, "Zr–Pd": 2.82}, "neighbours": {"Mg": "4 Ag at 2.82 Å, 4 Pd at 2.93 Å and 6 In (2 at 3.26 and 4 at 3.34 Å)", "Zr": "4 Pd at 2.82 Å, 4 Ag at 2.92 Å and 6 In (2 at 3.26 and 4 at 3.34 Å)", "Pd": "2 Zr at 2.82 Å, 4 In (2 at 2.82 and 2 at 2.93 Å), 2 Mg at 2.93 Å and 6 Ag (1 at 3.25, 1 at 3.28 and 4 at 3.34 Å)", "Ag": "2 Mg at 2.82 Å, 4 In (2 at 2.82 and 2 at 2.92 Å), 2 Zr at 2.92 Å and 6 Pd (1 at 3.25, 1 at 3.28 and 4 at 3.34 Å)", "In1": "4 Ag at 2.82 Å, 4 Pd at 2.93 Å, 2 Zr at 3.26 Å and 4 Mg at 3.34 Å", "In2": "4 Pd at 2.82 Å, 4 Ag at 2.92 Å, 2 Mg at 3.26 Å and 4 Zr at 3.34 Å"}, "lowest_mixture_of_other_formulas": [{"formula": "ZrPdIn", "space_group": "P-62c", "share_of_atoms": 0.375, "formation_energy_eV_per_atom": -0.683, "structure_is_from": "our own calculations"}, {"formula": "MgPd2In2", "space_group": "P-3m1", "share_of_atoms": 0.312, "formation_energy_eV_per_atom": -0.617, "structure_is_from": "Alexandria"}, {"formula": "Mg3Ag13", "space_group": "P4mm", "share_of_atoms": 0.25, "formation_energy_eV_per_atom": -0.098, "structure_is_by_analogy": true}, {"formula": "MgAg3", "space_group": "Cmcm", "share_of_atoms": 0.062, "formation_energy_eV_per_atom": -0.13, "structure_is_by_analogy": true}], "energy_above_that_mixture_meV_per_atom": 44}, "structure": {"cell": {"a": 4.722, "c": 6.525}, "sites": [["Mg", "1a", 0, 0, 0], ["Zr", "1c", 0.5, 0.5, 0.5], ["Pd", "2g", 0, 0.5, 0.2648], ["Ag", "2g", 0, 0.5, 0.7627], ["In", "1b", 0.5, 0.5, 0], ["In", "1d", 0, 0, 0.5]], "relaxed_in": "r²SCAN", "before_relaxation": {"source": "a calculated one from the Open Quantum Materials Database", "space_group": "P-4m2", "cell": {"a": 4.734, "c": 6.573}, "sites": [["Mg", "1a", 0, 0, 0], ["Zr", "1c", 0.5, 0.5, 0.5], ["Pd", "2g", 0, 0.5, 0.2598], ["Ag", "2g", 0, 0.5, 0.7635], ["In", "1b", 0.5, 0.5, 0], ["In", "1d", 0, 0, 0.5]]}}, "notes_on_the_results": {"notes": ["The formation energy is relative to hcp Mg, ω-Zr (lower in r²SCAN than its usual form), fcc Pd (ferromagnetic in r²SCAN, unlike the real metal; the moments lower that metal by about 10 meV per Pd atom), fcc Ag and tetragonal In.", "No lower state came from starting with parallel or opposed spins."]}, "run_times": {"relaxation_and_ground_state": ["The learned potential PET-MAD, first guess at the structure, which DFT may not use (8 atoms): 11 s on 4 vCPUs (AMD EPYC).", "r²SCAN single point, 10 runs: from 9 s (8 atoms, 64 k-points, spin-polarised) to 39 s (16 atoms, 128 k-points, spin-polarised, light settings) on 4 vCPUs (AMD EPYC), summing to 3.3 min.", "r²SCAN single point (16 atoms, 108 k-points, spin-polarised, light settings): 20 s on 16 vCPUs (AMD EPYC).", "r²SCAN relaxation (8 atoms, 256 k-points, 6 steps): 24 s on 4 vCPUs (AMD EPYC).", "r²SCAN relaxation (8 atoms, 640 k-points, 5 steps): 14 s on 16 vCPUs (AMD EPYC).", "r²SCAN single point with band energies (8 atoms, 294 k-points, bands at 157 k-points): 34 s on 4 vCPUs (AMD EPYC).", "Together these used 27 vCPU-minutes."]}}